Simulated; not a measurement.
{"formula": "V2Pt", "space_group": "Fmmm", "property": "magnetic moments under pressure", "method": {"name": "r²SCAN, from cells of slightly less and more volume with the shape and atoms relaxed, at 0 K", "program": "dft", "known_error": "In our tests of r²SCAN on three strongly magnetic metals, the net moment's fall with pressure was within 12% of the measured one in two of them, but three times too small in YFe₂, and in 29 crystals whose d ln m/d ln V was 1 or more, another meta-GGA found no magnetic order in half, and typically differed by a factor of two in the rest."}, "notes": ["The values leave out spin–orbit coupling."], "caution": "Some of these results are doubtful; see the notes after them.", "structure": {"cell": {"a": 3.696, "b": 3.829, "c": 11.926}, "sites": [["V", "8i", 0, 0, 0.3349], ["Pt", "4a", 0, 0, 0]], "relaxed_in": "r²SCAN", "starting_structure": "a guess, made by putting other elements into a structure that a learned potential had relaxed, and scaling its cell"}, "values": {"log_moment_slope_with_log_volume": null, "hydrostatic_bulk_modulus_GPa": 146}, "ground_state": {"method": "r²SCAN", "program": "dft", "energy_above_hull_meV_per_atom": 169, "magnetic_order": "antiferromagnetic", "kind_of_order_is_decided_in_this_method": false}, "notes_on_the_results": {"notes": ["With 2% less and more volume (steps of 0.02 in ln V), and the shape and atoms relaxed, in the same magnetic order, the pressure changes by +2.77 and −3.06 GPa, which is a bulk modulus of 146 GPa. Each 1% of volume changes a by 0.36%, b by 0.29% and c by 0.35%.", "The integral of the spin density's size, which is 0.51 μB per atom, changes by −75.67% when squeezed and by +29.89% when stretched. Those make no single slope, as where the spin state changes. The squeezed side alone gives a d ln m/d ln V of 37.84 and the stretched side 14.94, and neither counts as a result.", "Its elastic constants didn't settle whether the structure is mechanically stable, and these results are for it with its symmetry kept.", "The remaining notes are on the crystal's structure and ground state.", "The crystal's relaxation moved far from the starting structure.", "Another structure of this formula, one built by analogy with a form of Nb₂Pt, in space group P4_2/mnm, lies 67 meV per atom below the crystal.", "The magnetic order is undecided, since the lowest states are too close to rank with confidence. DFT often gives a metal weak moments that the real one lacks, so this one's may not be real."]}, "run_times": {"this_property": ["r²SCAN relaxation in a fixed cell, 10 runs (6 atoms, 1,080 k-points, spin-polarised, 3 steps): 9 to 23 s each on 16 vCPUs, summing to 2.8 min."]}}